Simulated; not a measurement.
{"formula": "YbPd2Al3", "space_group": "P6/mmm", "property": "barrier to an atom's migration", "of": {"atom": "Al", "mechanism": "interstitial", "path": "the easiest"}, "method": {"name": "r²SCAN in a supercell, on paths from nudged elastic bands in the learned potential PET-OMat", "program": "The DFT code, with UPET 0.3.1 and ASE 3.30 for the paths", "known_error": ""}, "notes": ["The barrier is the least energy, above the lowest form of one isolated interstitial, at which the hops that were found join into an endless path. The energy to make the interstitial, its binding to other defects, and zero-point motion are left out.", "The supercell has 72 atoms and repeats every 10.2 Å, with the crystal's lattice held. The interstitial is neutral, since the crystal is a metal.", "The potential's own figures, the hops' lengths and the size corrections come from structures that the learned potential PET-OMat relaxed and DFT didn't. The potential was trained on PBE.", "Each energy has its own size correction, for the strain between the defect and its periodic copies, which the potential finds in a cell of 288 atoms.", "An element's sites are numbered in the order in which the structure lists them.", "The search follows a limited number of forms and hops, and can miss a lower path.", "Fixed settings of the search for hops, unless a run says otherwise: BFGS relaxes the defect's forms to 0.015 eV/Å or for 150 steps, whichever comes first. Each hop is first relaxed halfway along, in up to 5 of the roomiest ways past the atoms in between. Only hops that may bear on a barrier, and a few more, get a band, by one of those ways. Another way gets one only if its middle lies below that band's top, so a lower way can be missed. A band starts with 5 to 9 images between its ends, and has springs of 1 eV/Å² and the improved tangent. FIRE moves it to 0.3 eV/Å or for 25 steps, and then, with its top image climbing and looser limits for the others, to 0.04 eV/Å or for 80 steps. A band that passes a resting place is split there. A top image that hasn't settled is then moved on its own, by BFGS. A hop is given up if its ends relax to other places, if over 0.12 eV/Å is left on its top image, or if an atom jumps over 2.2 Å between images. In a larger cell BFGS relaxes each form and saddle to 0.01 eV/Å or for 110 steps, with a saddle kept from moving along its unstable mode, or along its band if none is found. It counts as lost there if its fastest atom's distance to one of its 4 nearest neighbours changes by over 0.3 Å. Any band still running 120 minutes into the search is stopped, and so is any relaxation at 180 minutes.", "Fixed settings of the denser bands in PET-OMat: up to 12 hops that still have no saddle, and may decide the easiest path or the barrier that was asked for, get such bands from two starts, and keep the lower. Those have 7 to 35 images between their ends, whatever number the run has set, and springs of 5 eV/Å². FIRE moves them whole for up to 250 steps, and only then do their top images climb, by BFGS. They are given up 220 minutes into the search, and in this potential the search's other two limits on time are 180 minutes longer than usual.", "Fixed settings of DFT's correction of a hop: it takes up to 10 quasi-Newton steps, which start from the potential's force constants and move no atom over 0.2 Å. They end once the next is predicted to change the energy by under 0.02 eV, or 0.06 after the last that is allowed, and that change is added. A saddle whose first forces reach 0.15 eV/Å (rms) is also tested by a step off it, if any step is left.", "The values leave out spin–orbit coupling.", "The remaining notes are on the crystal's structure and ground state.", "r²SCAN binds trivalent Yb too weakly, by about 0.6 eV for each Yb atom beyond its usual error, and divalent YbCl₂ by 0.4, in our tests against measurement. It also puts Yb's filled 4f levels too high, which narrows the gap of a compound of divalent Yb or closes it."], "caution": "The crystal's structure or ground state is in some doubt; see the notes after the results.", "values": {"barrier_eV": 1.13, "path_crosses_the_crystal": "in all three directions", "hops_calculated_in_DFT": [{"between": "form A and form E", "atoms_move_by_Å": [2.99, 2.03, 1.23], "saddle_above_the_lowest_form_eV": 1.13}, {"between": "form C and form E", "atoms_move_by_Å": [2.82, 2.02, 1.22], "saddle_above_the_lowest_form_eV": 1.14}, {"between": "form C and form E", "atoms_move_by_Å": [2.03, 2.02, 1.22], "saddle_above_the_lowest_form_eV": 1.15}, {"between": "form A and form E", "atoms_move_by_Å": [2.99, 2.02, 1.22], "saddle_above_the_lowest_form_eV": 1.15}], "neighbours_of_the_atom_that_moves_farthest": {"at_the_limiting_saddle": "3 Al at 2.47 to 2.61 Å and 4 Pd at 2.61 to 2.68 Å", "nearest_other_atom_there": "Yb at 2.94 Å"}, "size_correction_in_the_barrier_eV": -0.03, "by_the_learned_potential_alone": {"barrier_eV": 0.95, "energies_along_the_limiting_hop_without_size_correction_eV": [0.0, 0.23, 0.37, 0.56, 0.98, 0.84, 0.69], "limiting_hop_bows_by_Å": 0.5}}, "structure": {"cell": {"a": 9.295, "c": 4.237}, "sites": [["Yb", "1a", 0, 0, 0], ["Yb", "2d", "1/3", "2/3", 0.5], ["Pd", "6l", 0.184, 0.368, 0], ["Al", "3f", 0.5, 0, 0], ["Al", "6k", 0.3042, 0, 0.5]], "relaxed_in": "r²SCAN", "starting_structure": "a measured one from the Crystallography Open Database"}, "ground_state": {"method": "r²SCAN", "program": "dft", "energy_above_hull_meV_per_atom": 0, "magnetic_order": "antiferromagnetic", "kind_of_order_is_decided_in_this_method": false}, "notes_on_the_results": {"notes": ["As the potential relaxes it, without DFT, the interstitial can rest in several forms. Form A is at (0.00, 0.00, 0.26), with 2 Yb at 2.87 to 3.14 Å, 6 Al at 2.95 to 3.00 Å and 6 Pd at 3.07 Å (1 atom of Yb has moved 1.8 Å). Form B, which is 0.19 eV higher, is at (0.33, 0.67, 0.00), with 3 Pd at 2.42 Å, 2 Yb at 2.75 Å and 3 Al at 2.76 Å. Form C, which is 0.38 eV higher, is at (0.05, 0.11, 0.50), with 4 Al at 2.57 to 2.91 Å, 4 Pd at 2.80 to 3.23 Å and 2 Yb at 2.84 Å. Form D, which is 0.55 eV higher, is at (0.16, 0.32, 0.00), with 3 Pd at 2.40 to 2.68 Å, 6 Al at 2.63 to 2.78 Å and 1 Yb at 2.88 Å (1 atom of Pd has moved 2.0 Å). Form E, which is 0.66 eV higher, is a pair of Al atoms 2.45 Å apart, in place of one on a site of Al1.", "The path that was followed crosses the crystal in the ab plane. With other hops, which only the potential followed here and puts no higher than the limiting one, a path crosses the crystal in all three directions. As the potential relaxes it, form C has equivalent places 0.6 Å apart, which the search counts as one. No saddle was sought for the step between them, so if the path needs that step, the barrier may be higher.", "The supercell's net moment is 0.3 μB with the interstitial at rest, and 0.0 at the saddle. Each was started from one pattern of spins, and other states of the spins or orbitals, which weren't searched, could shift the barrier.", "On the potential's interstitial and saddle, r²SCAN found forces of 0.09 eV/Å (rms). Relaxing them in r²SCAN moved atoms by up to 0.11 Å. That took 1 step for the interstitial and 1 step for the saddle.", "Of 28 candidate hops, the potential has a finished band for 16. The search dropped 2 of the 28 beforehand, for lying over about 5 eV halfway or for sliding to another resting place. With no correction for the cell's size, it has the limiting hop's top at 0.98 eV. The lowest hop that this calculation left to the potential is one from form A to form A, of 2.02 Å along c, with its top at 0.38 eV. Those with no finished band include one from form C to form C, of 0.87 Å along ⟨2 −1 0⟩, whose roughly relaxed middle lies at 0.40 eV.", "Joining hops into one network in all three directions takes 1.13 eV, by a calculation that rests partly on structures which only the potential relaxed.", "PET-OMat takes no spins as input, and learned mostly from parallel ones. PET-OMat learned Yb at one fixed valence.", "In the supercell the potential has 0.95 eV for the saddle that limits its own easiest path, and on the same structures, with no atom moved, a second potential, MACE-MPA-0, has 0.95 eV.", "The remaining notes are on the crystal's structure and ground state.", "The magnetic order is undecided, since the lowest states are too close to rank with confidence. DFT often gives a metal weak moments that the real one lacks, so this one's may not be real.", "Spin–orbit coupling takes the ground state's density of states at the Fermi level from 1.04 to 1.70 per eV per atom. So large a change may come from a sharp peak, and is then unreliable.", "Spin–orbit coupling takes the ground state's largest spin moment from 0.29 to 0.20 μB."]}, "run_times": {"this_property": ["The learned potential PET-OMat, relaxations and nudged elastic bands for an interstitial's hops, then single points of the smaller cell in MACE-MPA-0 (73 atoms, at least 16 paths, minima and saddles relaxed again with 289 atoms): 1.7 h on 16 vCPUs (AMD EPYC).", "The learned potential PET-OMat, finite-difference Hessian to precondition DFT's steps, 5 runs (73 atoms): 48 to 64 s each on 4 vCPUs, summing to 4.5 min.", "r²SCAN single point, 10 runs (73 atoms, 48 k-points, spin-polarised): 9.8 to 20 min each on 16 vCPUs (AMD EPYC), summing to 2.3 h.", "Together these used 63 vCPU-hours."]}}